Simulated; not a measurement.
{"formula": "Y4CoIr", "space_group": "C2/c", "property": "Mössbauer parameters", "of": {"nucleus": "193Ir"}, "method": {"name": "r²SCAN", "program": "dft", "known_error": "These runs use the DFT code's usual PAW data, as the ground state did."}, "notes": ["The hyperfine field rests on the calculated magnetic order, leaves out its orbital and dipolar parts, which can be as large, and isn't given as a value. It has hardly been tested at this nucleus, and may be several times off.", "Spin–orbit coupling is left out, which can move the gradients at and beside Ir. In our tests it moved some heavy elements' by next to nothing, and Bi's in Bi₂Se₃ by over half.", "The gradients are those of the magnetic state, whose order, uneven filling of the orbitals or slight distortion can give a site a gradient or an asymmetry that the structure's symmetry forbids.", "The remaining notes are on the crystal's structure and ground state.", "r²SCAN puts the magnetic metals Cr, Fe and Co too low in energy beside many of their compounds, so one that has been made can seem unstable, most of all where that element is among its competing phases.", "r²SCAN can give a metal moments that are too large, or that the real one lacks, and can choose the wrong order."], "values": {"sites": {"Ir": {"isomer_shift_mm_per_s": 2.54, "quadrupole_splitting_mm_per_s": 2.25, "Vzz_1e21_V_per_m2": 14.3, "asymmetry": 0.33, "Vzz_axis": "at 27° to its shortest bond (to Y)", "contact_hyperfine_field_T": null}}}, "structure": {"cell": {"a": 8.941, "b": 12.867, "c": 6.316, "beta": 124.69}, "sites": [["Y", "8f", 0.1294, 0.1769, 0.0977], ["Y", "8f", 0.1987, 0.4395, 0.2623], ["Co", "4e", 0, 1.0009, 0.25], ["Ir", "4e", 0, 0.6368, 0.25]], "relaxed_in": "r²SCAN", "starting_structure": "a calculated one from the Alexandria database"}, "ground_state": {"method": "r²SCAN", "program": "dft", "energy_above_hull_meV_per_atom": 63, "magnetic_order": "ferrimagnetic"}, "notes_on_the_results": {"notes": ["The parameters are for atoms at rest. Velocities are for the γ ray of 73 keV. The splitting has the sign of eQVzz, for the ground level's tabulated quadrupole moment Q of +751 mb (Stone, IAEA, INDC(NDS)-0833, 2021).", "At Ir the calculation gives a contact hyperfine field of +3.8 T, counted as positive along the crystal's net spin moment.", "By Löwdin's projections in the DFT code, Ir's d orbitals hold 8.17 electrons, and dxy + dx²−y² − (dxz + dyz)/2 − dz² is +0.01, with z along the axis of Vzz. These counts move charge from anions to cations, so they compare only between sites with like neighbours, and to about 0.03 electron. A positive imbalance makes Vzz more positive, but uneven p orbitals, which aren't counted, often outweigh it.", "The isomer shift is against Ir metal, from the density at the nucleus by a straight line that is fitted to the measured shifts of 7 sites. So few sites make the known error itself unsure, and five of them are complex ions, which we calculated in salts of our own choice."]}, "run_times": {"this_property": ["r²SCAN single point with electric field gradients (12 atoms, 640 k-points, spin-polarised): 5.2 min on 16 vCPUs (Intel Xeon).", "r²SCAN single point with electric field gradients on a coarser k-mesh as a check (12 atoms, 320 k-points, spin-polarised): 2.8 min on 16 vCPUs (Intel Xeon).", "r²SCAN single point (12 atoms, 320 k-points, spin-polarised): 3.0 min on 16 vCPUs (Intel Xeon).", "Together these used 2.9 vCPU-hours."]}}